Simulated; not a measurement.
{"formula": "La2SiTe", "space_group": "P6_3/mmc", "property": "orbital make-up of the electronic states", "method": {"name": "r²SCAN+rVV10, with Löwdin's projections of the states", "program": "our DFT code", "known_error": "In our tests on 61 crystals, our DFT code and VASP agreed within 0.05 eV on a centre and 1 point on a share nine times in ten, but another choice of orbitals often changes a share by 10 to 60% of itself, and typically moves a centre by 0.1 eV, or by 0.3 for an early metal's d and 0.7 for a metal's p."}, "notes": ["Our DFT code projects the states on free atoms' orbitals, made orthogonal by Löwdin's method, and our own script averages over energy, so counts and shares are approximate.", "A shell's centre is the mean energy of the middle 80% of its filled states, over all its element's atoms, and its marks are the means around their 10% and 90% points. Its count includes its share of the bonds, so a formally empty shell has one too.", "Energies are from the Fermi level, and states are counted down to −12 eV, or −17 for La 5d, Si 3p, Te 5s and Te 5p. A shell may have gaps between its marks, so its centre is a mean and needn't be a level. Weight in a distant band can pull a mark far out, and the centre too.", "Densities of states are of both spins, and are converged to about 5%, except beside narrow peaks and in dips. Those at the Fermi level are averaged over about 0.1 eV, so beside a steep edge they take in its tail.", "The rest of the states lies in shells that aren't named, such as most elements' outer s, or in no orbital, as between the atoms. Most metals' empty p shells aren't projected on, so their neighbours' counts and shares take in part of that weight.", "The d shell of La is wide enough to take in part of the neighbours' states, so its weight in the filled states and at the Fermi level can be too high.", "The f shell of La is empty in the free atom, so its count is mixed in from other states, and its weight in the filled states and at the Fermi level depends much on the projection.", "These states are calculated without spin–orbit coupling, which would split Te 5p."], "caution": "The crystal's structure or ground state is in some doubt; see the notes after the results.", "structure": {"cell": {"a": 4.455, "c": 15.307}, "sites": [["La", "4f", "1/3", "2/3", 0.6095], ["Si", "2a", 0, 0, 0], ["Te", "2c", "1/3", "2/3", 0.25]], "relaxed_in": "r²SCAN+rVV10", "starting_structure": "a calculated one from the Alexandria database"}, "values": {"filled_shells": {"La 5d": {"electrons_per_atom": 1.9, "centre_eV": null, "lower_mark_eV": null, "upper_mark_eV": -0.4}, "La 4f": {"electrons_per_atom": 0.1, "centre_eV": -1.16, "lower_mark_eV": -4.0, "upper_mark_eV": -0.3}, "Si 3p": {"electrons_per_atom": 3.2, "centre_eV": -0.77, "lower_mark_eV": -2.4, "upper_mark_eV": -0.4}, "Te 5s": {"electrons_per_atom": 1.7, "centre_eV": -11.0, "lower_mark_eV": -11.1, "upper_mark_eV": -10.9}, "Te 5p": {"electrons_per_atom": 4.6, "centre_eV": -2.72, "lower_mark_eV": -3.5, "upper_mark_eV": -1.6}}, "states_at_the_fermi_level_per_eV_per_atom": 0.071, "mean_states_per_eV_per_atom_in_ranges_from_the_fermi_level": {"−1.5 to 0 eV": 1.0, "−0.3 to 0 eV": 0.27, "0 to 0.3 eV": 0.09, "0 to 1.5 eV": 0.35}, "shares_at_the_fermi_level_percent": {"La 5d": 48, "Si 3p": 30, "Te 5p": 11, "La 4f": 9, "the rest": 2}, "states_at_the_fermi_level_per_eV_per_atom_of_its_element": {"La 5d": 0.068, "La 4f": 0.012, "Si 3p": 0.084, "Te 5s": 0.0, "Te 5p": 0.03}}, "ground_state": {"method": "r²SCAN+rVV10", "program": "our DFT code", "energy_above_hull_meV_per_atom": 64, "magnetic_order": "none"}, "notes_on_the_results": {"notes": ["Part of La 5d lies far down, among the s bands, which pull its lower mark down to −6.7 eV, and can pull its centre too, which comes out at −1.89 eV, so neither is given as a value.", "Within 1.5 eV of the Fermi level the density of states, per eV and atom and averaged over about 0.1 eV, is highest (2.12) at −0.55 eV. It stays above half of that from −0.88 to −0.33 eV. Within 1.5 eV of the Fermi level it is lowest (0.042) at the lower end of that range.", "The remaining notes are on the crystal's structure and ground state.", "The ground state's bands, in r²SCAN+rVV10, touch or overlap only slightly, and that functional can close a real gap."]}, "run_times": {"this_property": ["Our DFT code, r²SCAN+rVV10 single point with density of states (8 atoms, 243 k-points, 1,445-point k-mesh for the density of states): 13 s on 16 vCPUs (Intel Xeon)."]}}